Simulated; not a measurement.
{"formula": "CsPu2Cl7", "space_group": "Cmmm", "property": "band gap", "method": {"name": "HSE06, without phonons or spin–orbit coupling", "program": "dft", "known_error": "We have no test on such magnets, and in our tests on four magnetic dioxides of actinides HSE06 missed the measured gap by 0.3 eV on average."}, "notes": ["Whether the gap is direct is judged in the zone of the magnetic cell, which is twice as large as the crystal's primitive cell and folds its bands.", "Spin–orbit coupling, which is left out, splits a partly filled f shell, and may change this gap markedly.", "The remaining notes are on the crystal's structure and ground state.", "A partly filled 5f shell has several states in r²SCAN, and a calculation can end in one that is up to 0.1 eV per atom above the lowest, with another gap and another ranking of the magnetic orders.", "r²SCAN puts the filled 5f levels of plutonium too high and the empty ones too low, so the real gap may be much wider than r²SCAN's, as it was by 1.5 to 2 eV in our tests of three dioxides.", "r²SCAN+rVV10 can choose the wrong magnetic order, or give one to a crystal that really has none."], "caution": "The crystal's structure or ground state is in some doubt; see the notes after the results.", "values": {"band_gap_eV": 3.45, "gap_type": "indirect", "least_direct_gap_eV": 3.48, "band_gap_with_spin_orbit_eV": null}, "structure": {"cell": {"a": 8.64, "b": 13.964, "c": 5.41}, "sites": [["Cs", "2a", 0, 0, 0], ["Pu", "4j", 0, 0.3039, 0.5], ["Cl", "2c", 0.5, 0, 0.5], ["Cl", "4i", 0, 0.2907, 0], ["Cl", "8q", 0.1874, 0.1389, 0.5]], "relaxed_in": "r²SCAN+rVV10", "starting_structure": "a calculated one from the Open Quantum Materials Database"}, "ground_state": {"method": "r²SCAN+rVV10", "program": "dft", "energy_above_hull_meV_per_atom": 31, "band_gap_eV": 0.96, "band_gap_with_spin_orbit_eV": 0.67, "magnetic_order": "antiferromagnetic"}, "notes_on_the_results": {"notes": ["HSE06 with spin–orbit coupling isn't set up here for magnets. The change that the coupling makes in r²SCAN+rVV10 would leave a gap of 3.17 eV, but what it does to this partly filled shell there needn't hold in HSE06.", "The remaining notes are on the crystal's structure and ground state.", "The ground state's moments on plutonium are the spins alone, without the orbital moments that spin–orbit coupling brings. The real moments on plutonium, and their order, may be quite different, or they may vanish."]}, "run_times": {"this_property": ["HSE06 single point with band energies, 2 runs (20 atoms, 16 k-points, bands at 3 k-points, spin-polarised): 4.1 to 7.5 min each on 32 vCPUs (Intel Xeon).", "PBEsol+U single point, 2 runs (20 atoms, 8 k-points, spin-polarised): 33 to 47 s each on 4 vCPUs (Intel Xeon).", "PBEsol+U search for the lowest filling of the orbitals (20 atoms, 8 k-points, spin-polarised, light settings): 2.9 min on 4 vCPUs (Intel Xeon).", "Together these used 6.5 vCPU-hours."]}}